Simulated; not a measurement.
{"formula": "Sr3Y2BiCu3FeO12", "space_group": "Amm2", "property": "effective masses", "method": {"name": "r²SCAN+U without spin–orbit coupling or phonons, as the bare bands' conductivity masses, averaged over each edge's carriers at 300 K", "program": "The DFT code and BoltzTraP2 26.3.1", "known_error": "We have no test on magnets, whose masses depend strongly on the functional and the U."}, "notes": ["A carrier's mass is the harmonic mean over directions.", "The distance to the next band is the least at one k-point, among the states within 0.1 eV of the edge.", "A density-of-states mass is that of one band with both spins which would hold as many carriers.", "Spin–orbit coupling on its heavy atoms can change the masses markedly.", "The moments are held in their order, which a real crystal may have lost at 300 K. Another order, even of nearly the same energy, can halve or double a heavy mass.", "Values are capped at 50 mₑ. A heavier mass is only rough, and the interpolation's noise can make it far too light.", "The calculated cell is nearly 2 copies of a smaller one. That folds the bands, so the next band can be the same one, brought from another wavevector.", "These masses can depend strongly on the U, and with the same U two codes differed by a quarter in one of our tests. Real carriers in such a crystal may hop as small polarons, which are left out.", "The remaining notes are on the crystal's structure and ground state.", "r²SCAN binds monovalent Cu in oxides too weakly against divalent Cu and the metal, by about 0.1 eV for each Cu atom in our test against measurement. So it makes Cu₂O unstable against CuO and Cu, though the real one is stable.", "r²SCAN+U can choose the wrong magnetic order, or give one to a crystal that really has none."], "caution": "Some of these results are doubtful; see the notes after them.", "structure": {"cell": {"a": 5.373, "b": 5.373, "c": 19.815}, "sites": [["Sr", "2a", 0, 0, 0], ["Sr", "2a", 0, 0, 0.3564], ["Sr", "2b", 0.5, 0, 0.5007], ["Y", "2a", 0, 0, 0.1806], ["Y", "2b", 0.5, 0, 0.6837], ["Bi", "2b", 0.5, 0, 0.8691], ["Cu", "2a", 0, 0, 0.7646], ["Cu", "2b", 0.5, 0, 0.0985], ["Cu", "2b", 0.5, 0, 0.2643], ["Fe", "2a", 0, 0, 0.583], ["O", "2a", 0, 0, 0.4876], ["O", "2a", 0, 0, 0.8782], ["O", "2b", 0.5, 0, 0.3784], ["O", "2b", 0.5, 0, 0.9748], ["O", "8f", 0.2476, 0.2478, 0.2502], ["O", "8f", 0.2489, 0.2484, 0.605]], "relaxed_in": "r²SCAN+U (U = 2.5 eV on Fe)", "starting_structure": "a calculated one from the Materials Project"}, "values": {"electron_mass_mₑ": 1.1, "electron_masses_by_direction_mₑ": {"along a": 0.71, "along b": 0.71, "along c": "over 50"}, "electron_density_of_states_mass_mₑ": 1.4, "effective_density_of_conduction_states_at_300_K_per_cm3": 4.1e+19, "distance_to_the_next_conduction_band_of_its_spin_eV": 0.12, "distance_to_the_conduction_bottom_of_the_other_spin_eV": 0.07, "hole_mass_mₑ": 0.68, "hole_masses_by_direction_mₑ": {"along a": 0.45, "along b": 0.46, "along c": "over 50"}, "hole_density_of_states_mass_mₑ": 1.6, "effective_density_of_valence_states_at_300_K_per_cm3": 5.2e+19, "distance_to_the_next_valence_band_of_its_spin_eV": 0.5, "distance_to_the_valence_top_of_the_other_spin_eV": 0.0}, "ground_state": {"method": "r²SCAN+U", "program": "dft", "energy_above_hull_meV_per_atom": 45, "magnetic_order": "ferrimagnetic", "kind_of_order_is_decided_in_this_method": false}, "notes_on_the_results": {"notes": ["Electrons: 0.71 mₑ along a, 0.71 along b and 980 along c, with a harmonic mean of 1.07. Their density-of-states mass, that of one band with both spins which would hold as many carriers as all their valleys do, is 1.38 mₑ. At the edge's own wavevector, the next band of its spin lies 0.12 eV higher. Among the states within 0.1 eV of the edge, that vertical distance is no smaller. The other spin's edge lies about 0.07 eV higher.", "Holes: 0.45 mₑ along a, 0.46 along b and 2000 along c, with a harmonic mean of 0.68. Their density-of-states mass, that of one band with both spins which would hold as many carriers as all their valleys do, is 1.62 mₑ. At the edge's own wavevector, the next band of its spin lies 0.61 eV lower. Among the states within 0.1 eV of the edge, that vertical distance falls to about 0.50 eV. The other spin's edge lies at about the same level.", "The gap of these bands, 0.34 eV, is well under HSE06's, 2.52, but HSE06 can overstate the gaps of such compounds, so either may be the nearer.", "The real crystal may be a metal, without these band edges.", "The remaining notes are on the crystal's structure and ground state.", "The magnetic order is undecided, since the lowest states are too close to rank with confidence.", "The crystal has moments on Cu, which has no U, and in our tests on such compounds the gap in r²SCAN+U was typically a third of HSE06's."]}, "run_times": {"this_property": ["r²SCAN+U single point with band energies, 6 runs (22 atoms, 200 k-points, spin-polarised): from 30 s (bands at 1 k-point) to 2.6 min (bands at 320 k-points) on 16 vCPUs (AMD EPYC), summing to 9.6 min.", "BoltzTraP2, band interpolation and Boltzmann transport (22 atoms, 5 bands, 452 irreducible k-points): 4 s on 4 vCPUs (Intel Xeon).", "Together these used 2.6 vCPU-hours."]}}